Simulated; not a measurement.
{"formula": "NaAlSe2", "space_group": "C2/c", "property": "Bader charges", "method": {"name": "r²SCAN, with Bader's analysis of the density", "program": "our DFT code", "known_error": "In our tests on over 100 crystals, our DFT code's and VASP's mean charges of an element differed by 0.01 e in the median, and by about 0.3 e at most, in perchlorates, where our DFT code's match a calculation with all the electrons."}, "notes": ["A Bader charge is not an oxidation state: in a salt it's usually smaller, and in an alloy it also counts how the atoms share the space.", "Our own script averages the atoms' charges, and gives any maximum of the density on a bond between two like atoms of a non-metal or metalloid to those atoms.", "The remaining notes are on the crystal's structure and ground state.", "The gap in r²SCAN is typically 20 to 30% too narrow, by our tests."], "caution": "The crystal's structure or ground state is in some doubt; see the notes after the results.", "values": {"mean_charges_e": {"Na": 0.88, "Al": 2.24, "Se": -1.56}, "mean_basin_volumes_Å3": {"Na": 10.5, "Al": 6.1, "Se": 41.7}}, "structure": {"cell": {"a": 10.816, "b": 10.695, "c": 14.115, "beta": 101.3}, "sites": [["Na", "8f", 0.0627, 0.2143, 0.383], ["Na", "8f", 0.2245, 0.4359, 0.1267], ["Al", "8f", 0.096, 0.1832, 0.652], ["Al", "8f", 0.148, 0.4309, 0.8506], ["Se", "4e", 0, 0.4369, 0.25], ["Se", "4e", 0, 0.9548, 0.25], ["Se", "8f", 0.0557, 0.3034, 0.9558], ["Se", "8f", 0.207, 0.0673, 0.5495], ["Se", "8f", 0.2455, 0.193, 0.2483]], "relaxed_in": "r²SCAN", "starting_structure": "a measured one from the Crystallography Open Database"}, "ground_state": {"method": "r²SCAN", "program": "our DFT code", "energy_above_hull_meV_per_atom": 0, "magnetic_order": "none"}, "notes_on_the_results": {"notes": ["The remaining notes are on the crystal's structure and ground state.", "The crystal's relaxation moved far from the starting structure."]}, "run_times": {"this_property": ["Our DFT code, r²SCAN single point with Bader charges (32 atoms, 50 k-points): 30 s on 16 vCPUs (AMD EPYC)."]}}